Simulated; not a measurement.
{"formula": "Dy7Co4InGe12", "space_group": "P4/m", "property": "plasma frequency and Fermi velocity", "method": {"name": "r²SCAN", "program": "Our DFT code and BoltzTraP2 26.3.1", "known_error": "In our tests on 28 metals, its plasma frequencies missed the measured ones by 13% in the median and were mostly too high, most of all in the magnets Fe and FeSn, at 1.7 and 2.6 times the measured."}, "notes": ["BoltzTraP2 interpolated the bands from 182 irreducible k-points. The sums over the Fermi surface are at 300 K, without spin–orbit coupling. The plasma frequency is Drude's, unscreened. All electrons are taken to have one mean free path λ, which isn't calculated. Correlations that make electrons heavier are left out.", "The remaining notes are on the crystal's structure and ground state.", "Dy is calculated as trivalent, with its 4f electrons held in the core, so their moment and levels are left out. Its PAW file is pslibrary's, regenerated with an added f projector that was set by agreement with VASP."], "structure": {"cell": {"a": 10.315, "c": 4.167}, "sites": [["Dy", "1a", 0, 0, 0], ["Dy", "2f", 0, 0.5, 0.5], ["Dy", "4k", 0.3211, 0.3255, 0.5], ["Co", "4j", 0.1176, 0.7231, 0], ["In", "1c", 0.5, 0.5, 0], ["Ge", "4j", 0.1122, 0.2868, 0], ["Ge", "4j", 0.2124, 0.5152, 0], ["Ge", "4k", 0.0639, 0.8032, 0.5]], "relaxed_in": "r²SCAN", "starting_structure": "a measured one from the Crystallography Open Database"}, "values": {"plasma_frequency_eV": 2.39, "rms_fermi_velocity_1e5_m_per_s": 3.09, "resistivity_times_mean_free_path_1e-16_ohm_m2": 28.3, "lowest_plasma_frequency_eV": 1.56, "highest_plasma_frequency_eV": 3.49, "resistivity_times_mean_free_path_along_best_axis_1e-16_ohm_m2": 13.9, "resistivity_times_mean_free_path_along_worst_axis_1e-16_ohm_m2": 58.8}, "ground_state": {"method": "r²SCAN", "program": "our DFT code", "energy_above_hull_meV_per_atom": 0, "magnetic_order_without_4f_moments": "none"}, "notes_on_the_results": {"notes": ["The plasma frequency is 1.56 eV in the ab plane and 3.49 along c, with a root mean square of 2.39. On their own k-mesh, these sums have 0.42 states per eV and atom at the Fermi level.", "The resistivity times λ is 58.8 × 10⁻¹⁶ Ω m² in the ab plane and 13.9 along c, with a harmonic mean of 28.3."]}, "run_times": {"this_property": ["Our DFT code, r²SCAN single point with band energies, 5 runs (24 atoms, 108 k-points): from 30 s (bands at 36 k-points) to 2.9 min (bands at 320 k-points) on 16 vCPUs (Intel Xeon), summing to 8.0 min.", "BoltzTraP2, band interpolation and Boltzmann transport, 3 runs (24 atoms): from 2 s (11 bands, 77 irreducible k-points) to 4 s (12 bands, 182 irreducible k-points) on 4 vCPUs (Intel Xeon), summing to 9 s.", "Together these used 2.1 vCPU-hours."]}}